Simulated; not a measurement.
{"series": "on α-cristobalite SiO₂(101) with 4.9 single silanols per nm²: first HfL₄ binds at O–H and loses L as HL; and in this step NH₃ replaces the grafted group's L with NH₂, releasing HL", "what_changes": "the ligand L", "about": "These values are gathered from the members' own records, and the series may have further members that aren't given here. A pair of members is compared in the methods that have both. The methods disagree on it if two put it in opposite orders, each by more than any stated margin, and it's otherwise too close to tell if one is within that margin. Signs are counted likewise. A percentage is null where the mean size is within the margin. Agreement between methods doesn't show that they're right.", "quantities": [{"quantity": "the barrier from the lowest earlier minimum on the surface to the saddle, in eV", "methods_and_checks": ["Plane-wave PAW DFT on slabs in the DFT code, with no zero-point terms. A learned potential proposed the structures, r²SCAN+rVV10 converged them, and any other method is a single point on those. This sort of step missed our check against measurements. Against 4 measured apparent activation energies, of silanes with silica's OH and of water with Al–CH₃, with zero-point terms added, r²SCAN+rVV10 was off by 0.27 eV on average (31% of their mean size), and too low in 2. On the same structures the error was 0.26 eV (30%) in HSE06-D3(BJ), 0.28 eV (33%) in rev-vdW-DF2, 0.48 eV (56%) in RPBE. Of 5 differences over 0.3 eV between those cases, r²SCAN+rVV10 had the right sign in 3, and was off by 0.45 eV (55%) on average. One reference was measured in supercritical CO₂, and one is our slope through two measured rates. No barrier of a metal precursor, or on a nitride, was checked. As a rough test of energies, one molecule's ligand exchanges in r²SCAN+rVV10 released this share of a whole cycle's measured heat, which includes the film's condensation: 72% for Al₂O₃. RPBE has no dispersion term, so can put a state that dispersion binds, as it does a large adsorbed molecule, far too high. The methods' agreement is therefore also counted without it."], "members": [{"member": "Br", "r²SCAN+rVV10": 1.88, "HSE06-D3(BJ)": 1.9, "rev-vdW-DF2": 1.75, "RPBE": 1.84, "ωB97M-V": 2.11}, {"member": "Cl", "note": "Its own record lists a doubt. Its saddle is very loose, or another motion's.", "r²SCAN+rVV10": 1.9, "HSE06-D3(BJ)": 1.84, "rev-vdW-DF2": 1.77, "RPBE": 1.51, "ωB97M-V": 1.91}, {"member": "I", "note": "Its own record lists a doubt.", "r²SCAN+rVV10": 1.81, "HSE06-D3(BJ)": 1.87, "rev-vdW-DF2": 1.68, "RPBE": 1.76, "ωB97M-V": 2.07}, {"member": "NEtMe", "note": "Other bonds changed too, so its value isn't this step's."}, {"member": "NEt₂", "note": "Its own record lists a doubt.", "r²SCAN+rVV10": 1.15, "HSE06-D3(BJ)": 1.11, "rev-vdW-DF2": 1.11, "RPBE": 1.07, "ωB97M-V": 1.21}], "agreement": {"margin": 0.03, "all methods but RPBE": {"on_each_member's_sign": {"agree": 4, "disagree": 0}, "on_each_pair's_order": {"agree": 3, "disagree": 1, "too_close_to_tell": 2}}, "all methods": {"on_each_member's_sign": {"agree": 4, "disagree": 0}, "on_each_pair's_order": {"agree": 3, "disagree": 1, "too_close_to_tell": 2}}, "HSE06-D3(BJ) against r²SCAN+rVV10": {"on_each_member's_sign": {"agree": 4, "disagree": 0}, "on_each_pair's_order": {"agree": 3, "disagree": 0, "too_close_to_tell": 3}, "mean_difference": -0.005, "mean_absolute_difference_as_percent_of_the_mean_size": 2.7, "mean_absolute_difference_in_changes_between_members_as_percent_of_their_mean_size": 18.1}, "rev-vdW-DF2 against r²SCAN+rVV10": {"on_each_member's_sign": {"agree": 4, "disagree": 0}, "on_each_pair's_order": {"agree": 5, "disagree": 0, "too_close_to_tell": 1}, "mean_difference": -0.107, "mean_absolute_difference_as_percent_of_the_mean_size": 6.4, "mean_absolute_difference_in_changes_between_members_as_percent_of_their_mean_size": 11.6}, "ωB97M-V against r²SCAN+rVV10": {"on_each_member's_sign": {"agree": 4, "disagree": 0}, "on_each_pair's_order": {"agree": 4, "disagree": 1, "too_close_to_tell": 1}, "mean_difference": 0.14, "mean_absolute_difference_as_percent_of_the_mean_size": 8.3, "mean_absolute_difference_in_changes_between_members_as_percent_of_their_mean_size": 39.7}, "RPBE against r²SCAN+rVV10": {"on_each_member's_sign": {"agree": 4, "disagree": 0}, "on_each_pair's_order": {"agree": 4, "disagree": 1, "too_close_to_tell": 1}, "mean_difference": -0.14, "mean_absolute_difference_as_percent_of_the_mean_size": 8.3, "mean_absolute_difference_in_changes_between_members_as_percent_of_their_mean_size": 46.6}}}, {"quantity": "the largest rise on the whole way from the reactants to the products, any desorption included, in eV", "methods_and_checks": ["Plane-wave PAW DFT on slabs in the DFT code, with no zero-point terms. A learned potential proposed the structures, r²SCAN+rVV10 converged them, and any other method is a single point on those. This sort of step missed our check against measurements. Against 4 measured apparent activation energies, of silanes with silica's OH and of water with Al–CH₃, with zero-point terms added, r²SCAN+rVV10 was off by 0.27 eV on average (31% of their mean size), and too low in 2. On the same structures the error was 0.26 eV (30%) in HSE06-D3(BJ), 0.28 eV (33%) in rev-vdW-DF2, 0.48 eV (56%) in RPBE. Of 5 differences over 0.3 eV between those cases, r²SCAN+rVV10 had the right sign in 3, and was off by 0.45 eV (55%) on average. One reference was measured in supercritical CO₂, and one is our slope through two measured rates. No barrier of a metal precursor, or on a nitride, was checked. As a rough test of energies, one molecule's ligand exchanges in r²SCAN+rVV10 released this share of a whole cycle's measured heat, which includes the film's condensation: 72% for Al₂O₃. RPBE has no dispersion term, so can put a state that dispersion binds, as it does a large adsorbed molecule, far too high. The methods' agreement is therefore also counted without it."], "members": [{"member": "Br", "r²SCAN+rVV10": 2.17, "HSE06-D3(BJ)": 2.19, "rev-vdW-DF2": 2.0, "RPBE": 1.84, "ωB97M-V": 2.17}, {"member": "Cl", "note": "Its own record lists a doubt.", "r²SCAN+rVV10": 2.15, "HSE06-D3(BJ)": 2.1, "rev-vdW-DF2": 1.99, "RPBE": 1.51, "ωB97M-V": 2.14}, {"member": "I", "note": "Its own record lists a doubt.", "r²SCAN+rVV10": 2.08, "HSE06-D3(BJ)": 2.15, "rev-vdW-DF2": 1.89, "RPBE": 1.76, "ωB97M-V": 2.09}, {"member": "NEtMe", "note": "Other bonds changed too, so its value isn't this step's."}, {"member": "NEt₂", "note": "Its own record lists a doubt.", "r²SCAN+rVV10": 1.15, "HSE06-D3(BJ)": 1.11, "rev-vdW-DF2": 1.11, "RPBE": 1.07, "ωB97M-V": 1.21}], "agreement": {"margin": 0.03, "all methods but RPBE": {"on_each_member's_sign": {"agree": 4, "disagree": 0}, "on_each_pair's_order": {"agree": 4, "disagree": 1, "too_close_to_tell": 1}}, "all methods": {"on_each_member's_sign": {"agree": 4, "disagree": 0}, "on_each_pair's_order": {"agree": 4, "disagree": 1, "too_close_to_tell": 1}}, "HSE06-D3(BJ) against r²SCAN+rVV10": {"on_each_member's_sign": {"agree": 4, "disagree": 0}, "on_each_pair's_order": {"agree": 4, "disagree": 1, "too_close_to_tell": 1}, "mean_difference": 0.0, "mean_absolute_difference_as_percent_of_the_mean_size": 2.4, "mean_absolute_difference_in_changes_between_members_as_percent_of_their_mean_size": 13.4}, "rev-vdW-DF2 against r²SCAN+rVV10": {"on_each_member's_sign": {"agree": 4, "disagree": 0}, "on_each_pair's_order": {"agree": 5, "disagree": 0, "too_close_to_tell": 1}, "mean_difference": -0.14, "mean_absolute_difference_as_percent_of_the_mean_size": 7.4, "mean_absolute_difference_in_changes_between_members_as_percent_of_their_mean_size": 14.7}, "ωB97M-V against r²SCAN+rVV10": {"on_each_member's_sign": {"agree": 4, "disagree": 0}, "on_each_pair's_order": {"agree": 5, "disagree": 0, "too_close_to_tell": 1}, "mean_difference": 0.015, "mean_absolute_difference_as_percent_of_the_mean_size": 1.1, "mean_absolute_difference_in_changes_between_members_as_percent_of_their_mean_size": 7.0}, "RPBE against r²SCAN+rVV10": {"on_each_member's_sign": {"agree": 4, "disagree": 0}, "on_each_pair's_order": {"agree": 4, "disagree": 1, "too_close_to_tell": 1}, "mean_difference": -0.342, "mean_absolute_difference_as_percent_of_the_mean_size": 18.1, "mean_absolute_difference_in_changes_between_members_as_percent_of_their_mean_size": 54.0}}}, {"quantity": "the saddle's energy from the gas, in eV", "methods_and_checks": ["Plane-wave PAW DFT on slabs in the DFT code, with no zero-point terms. A learned potential proposed the structures, r²SCAN+rVV10 converged them, and any other method is a single point on those. This sort of step missed our check against measurements. Against 4 measured apparent activation energies, of silanes with silica's OH and of water with Al–CH₃, with zero-point terms added, r²SCAN+rVV10 was off by 0.27 eV on average (31% of their mean size), and too low in 2. On the same structures the error was 0.26 eV (30%) in HSE06-D3(BJ), 0.28 eV (33%) in rev-vdW-DF2, 0.48 eV (56%) in RPBE. Of 5 differences over 0.3 eV between those cases, r²SCAN+rVV10 had the right sign in 3, and was off by 0.45 eV (55%) on average. One reference was measured in supercritical CO₂, and one is our slope through two measured rates. No barrier of a metal precursor, or on a nitride, was checked. As a rough test of energies, one molecule's ligand exchanges in r²SCAN+rVV10 released this share of a whole cycle's measured heat, which includes the film's condensation: 72% for Al₂O₃. RPBE has no dispersion term, so can put a state that dispersion binds, as it does a large adsorbed molecule, far too high. The methods' agreement is therefore also counted without it."], "members": [{"member": "Br", "r²SCAN+rVV10": 0.64, "HSE06-D3(BJ)": 0.69, "rev-vdW-DF2": 0.61, "RPBE": 1.11, "ωB97M-V": 0.87}, {"member": "Cl", "note": "Its own record lists a doubt. Its saddle is very loose, or another motion's.", "r²SCAN+rVV10": 0.66, "HSE06-D3(BJ)": 0.63, "rev-vdW-DF2": 0.63, "RPBE": 0.77, "ωB97M-V": 0.66}, {"member": "I", "note": "Its own record lists a doubt.", "r²SCAN+rVV10": 0.59, "HSE06-D3(BJ)": 0.67, "rev-vdW-DF2": 0.56, "RPBE": 1.04, "ωB97M-V": 0.82}, {"member": "NEtMe", "note": "Other bonds changed too, so its value isn't this step's."}, {"member": "NEt₂", "note": "Its own record lists a doubt.", "r²SCAN+rVV10": 0.42, "HSE06-D3(BJ)": 0.45, "rev-vdW-DF2": 0.46, "RPBE": 0.96, "ωB97M-V": 0.55}], "agreement": {"margin": 0.03, "all methods but RPBE": {"on_each_member's_sign": {"agree": 4, "disagree": 0}, "on_each_pair's_order": {"agree": 3, "disagree": 1, "too_close_to_tell": 2}}, "all methods": {"on_each_member's_sign": {"agree": 4, "disagree": 0}, "on_each_pair's_order": {"agree": 2, "disagree": 2, "too_close_to_tell": 2}}, "HSE06-D3(BJ) against r²SCAN+rVV10": {"on_each_member's_sign": {"agree": 4, "disagree": 0}, "on_each_pair's_order": {"agree": 3, "disagree": 1, "too_close_to_tell": 2}, "mean_difference": 0.0325, "mean_absolute_difference_as_percent_of_the_mean_size": 8.2, "mean_absolute_difference_in_changes_between_members_as_percent_of_their_mean_size": 45.5}, "rev-vdW-DF2 against r²SCAN+rVV10": {"on_each_member's_sign": {"agree": 4, "disagree": 0}, "on_each_pair's_order": {"agree": 5, "disagree": 0, "too_close_to_tell": 1}, "mean_difference": -0.0125, "mean_absolute_difference_as_percent_of_the_mean_size": 5.6, "mean_absolute_difference_in_changes_between_members_as_percent_of_their_mean_size": 27.3}, "ωB97M-V against r²SCAN+rVV10": {"on_each_member's_sign": {"agree": 4, "disagree": 0}, "on_each_pair's_order": {"agree": 4, "disagree": 1, "too_close_to_tell": 1}, "mean_difference": 0.148, "mean_absolute_difference_as_percent_of_the_mean_size": 25.5, "mean_absolute_difference_in_changes_between_members_as_percent_of_their_mean_size": 102.6}, "RPBE against r²SCAN+rVV10": {"on_each_member's_sign": {"agree": 4, "disagree": 0}, "on_each_pair's_order": {"agree": 3, "disagree": 2, "too_close_to_tell": 1}, "mean_difference": 0.393, "mean_absolute_difference_as_percent_of_the_mean_size": 68.0, "mean_absolute_difference_in_changes_between_members_as_percent_of_their_mean_size": 170.1}}}, {"quantity": "the adsorption energy, in eV", "methods_and_checks": ["Plane-wave PAW DFT on slabs in the DFT code, with no zero-point terms. A learned potential proposed the structures, r²SCAN+rVV10 converged them, and any other method is a single point on those. This sort of step missed our check against measurements. Against 4 measured apparent activation energies, of silanes with silica's OH and of water with Al–CH₃, with zero-point terms added, r²SCAN+rVV10 was off by 0.27 eV on average (31% of their mean size), and too low in 2. On the same structures the error was 0.26 eV (30%) in HSE06-D3(BJ), 0.28 eV (33%) in rev-vdW-DF2, 0.48 eV (56%) in RPBE. Of 5 differences over 0.3 eV between those cases, r²SCAN+rVV10 had the right sign in 3, and was off by 0.45 eV (55%) on average. One reference was measured in supercritical CO₂, and one is our slope through two measured rates. No barrier of a metal precursor, or on a nitride, was checked. As a rough test of energies, one molecule's ligand exchanges in r²SCAN+rVV10 released this share of a whole cycle's measured heat, which includes the film's condensation: 72% for Al₂O₃. RPBE has no dispersion term, so can put a state that dispersion binds, as it does a large adsorbed molecule, far too high. The methods' agreement is therefore also counted without it."], "members": [{"member": "Br", "r²SCAN+rVV10": -1.24, "HSE06-D3(BJ)": -1.21, "rev-vdW-DF2": -1.14, "RPBE": -0.74, "ωB97M-V": -1.24}, {"member": "Cl", "note": "Its own record lists a doubt.", "r²SCAN+rVV10": -1.25, "HSE06-D3(BJ)": -1.22, "rev-vdW-DF2": -1.15, "RPBE": -0.74, "ωB97M-V": -1.25}, {"member": "I", "note": "Its own record lists a doubt.", "r²SCAN+rVV10": -1.22, "HSE06-D3(BJ)": -1.2, "rev-vdW-DF2": -1.12, "RPBE": -0.73, "ωB97M-V": -1.24}, {"member": "NEtMe", "note": "Its own record lists a doubt.", "r²SCAN+rVV10": -0.79, "HSE06-D3(BJ)": -0.76, "rev-vdW-DF2": -0.75, "RPBE": -0.28, "ωB97M-V": -0.72}, {"member": "NEt₂", "note": "Its own record lists a doubt.", "r²SCAN+rVV10": -0.73, "HSE06-D3(BJ)": -0.66, "rev-vdW-DF2": -0.64, "RPBE": -0.11, "ωB97M-V": -0.66}], "agreement": {"margin": 0.03, "all methods but RPBE": {"on_each_member's_sign": {"agree": 5, "disagree": 0}, "on_each_pair's_order": {"agree": 7, "disagree": 0, "too_close_to_tell": 3}}, "all methods": {"on_each_member's_sign": {"agree": 5, "disagree": 0}, "on_each_pair's_order": {"agree": 7, "disagree": 0, "too_close_to_tell": 3}}, "HSE06-D3(BJ) against r²SCAN+rVV10": {"on_each_member's_sign": {"agree": 5, "disagree": 0}, "on_each_pair's_order": {"agree": 7, "disagree": 0, "too_close_to_tell": 3}, "mean_difference": 0.036, "mean_absolute_difference_as_percent_of_the_mean_size": 3.4, "mean_absolute_difference_in_changes_between_members_as_percent_of_their_mean_size": 6.7}, "rev-vdW-DF2 against r²SCAN+rVV10": {"on_each_member's_sign": {"agree": 5, "disagree": 0}, "on_each_pair's_order": {"agree": 7, "disagree": 0, "too_close_to_tell": 3}, "mean_difference": 0.086, "mean_absolute_difference_as_percent_of_the_mean_size": 8.2, "mean_absolute_difference_in_changes_between_members_as_percent_of_their_mean_size": 8.7}, "ωB97M-V against r²SCAN+rVV10": {"on_each_member's_sign": {"agree": 5, "disagree": 0}, "on_each_pair's_order": {"agree": 7, "disagree": 0, "too_close_to_tell": 3}, "mean_difference": 0.024, "mean_absolute_difference_as_percent_of_the_mean_size": 3.1, "mean_absolute_difference_in_changes_between_members_as_percent_of_their_mean_size": 16.8}, "RPBE against r²SCAN+rVV10": {"on_each_member's_sign": {"agree": 5, "disagree": 0}, "on_each_pair's_order": {"agree": 7, "disagree": 0, "too_close_to_tell": 3}, "mean_difference": 0.526, "mean_absolute_difference_as_percent_of_the_mean_size": 50.3, "mean_absolute_difference_in_changes_between_members_as_percent_of_their_mean_size": 18.1}}}, {"quantity": "the reaction energy, in eV", "methods_and_checks": ["Plane-wave PAW DFT on slabs in the DFT code, with no zero-point terms. A learned potential proposed the structures, r²SCAN+rVV10 converged them, and any other method is a single point on those. This sort of step missed our check against measurements. Against 4 measured apparent activation energies, of silanes with silica's OH and of water with Al–CH₃, with zero-point terms added, r²SCAN+rVV10 was off by 0.27 eV on average (31% of their mean size), and too low in 2. On the same structures the error was 0.26 eV (30%) in HSE06-D3(BJ), 0.28 eV (33%) in rev-vdW-DF2, 0.48 eV (56%) in RPBE. Of 5 differences over 0.3 eV between those cases, r²SCAN+rVV10 had the right sign in 3, and was off by 0.45 eV (55%) on average. One reference was measured in supercritical CO₂, and one is our slope through two measured rates. No barrier of a metal precursor, or on a nitride, was checked. As a rough test of energies, one molecule's ligand exchanges in r²SCAN+rVV10 released this share of a whole cycle's measured heat, which includes the film's condensation: 72% for Al₂O₃. RPBE has no dispersion term, so can put a state that dispersion binds, as it does a large adsorbed molecule, far too high. The methods' agreement is therefore also counted without it."], "members": [{"member": "Br", "r²SCAN+rVV10": 0.81, "HSE06-D3(BJ)": 0.85, "rev-vdW-DF2": 0.75, "RPBE": 0.66, "ωB97M-V": 0.8}, {"member": "Cl", "note": "Its own record lists a doubt.", "r²SCAN+rVV10": 0.82, "HSE06-D3(BJ)": 0.83, "rev-vdW-DF2": 0.77, "RPBE": 0.73, "ωB97M-V": 0.82}, {"member": "I", "note": "Its own record lists a doubt.", "r²SCAN+rVV10": 0.65, "HSE06-D3(BJ)": 0.78, "rev-vdW-DF2": 0.6, "RPBE": 0.48, "ωB97M-V": 0.65}, {"member": "NEtMe", "note": "Its own record lists a doubt.", "r²SCAN+rVV10": -0.06, "HSE06-D3(BJ)": -0.09, "rev-vdW-DF2": -0.08, "RPBE": -0.64, "ωB97M-V": -0.03}, {"member": "NEt₂", "note": "Its own record lists a doubt.", "r²SCAN+rVV10": -0.03, "HSE06-D3(BJ)": -0.06, "rev-vdW-DF2": -0.06, "RPBE": -0.91, "ωB97M-V": 0.03}], "agreement": {"margin": 0.03, "all methods but RPBE": {"on_each_member's_sign": {"agree": 3, "disagree": 0, "too_close_to_tell": 2}, "on_each_pair's_order": {"agree": 8, "disagree": 0, "too_close_to_tell": 2}}, "all methods": {"on_each_member's_sign": {"agree": 3, "disagree": 0, "too_close_to_tell": 2}, "on_each_pair's_order": {"agree": 8, "disagree": 1, "too_close_to_tell": 1}}, "HSE06-D3(BJ) against r²SCAN+rVV10": {"on_each_member's_sign": {"agree": 4, "disagree": 0, "too_close_to_tell": 1}, "on_each_pair's_order": {"agree": 8, "disagree": 0, "too_close_to_tell": 2}, "mean_difference": 0.024, "mean_absolute_difference_as_percent_of_the_mean_size": 10.1, "mean_absolute_difference_in_changes_between_members_as_percent_of_their_mean_size": 15.0}, "rev-vdW-DF2 against r²SCAN+rVV10": {"on_each_member's_sign": {"agree": 4, "disagree": 0, "too_close_to_tell": 1}, "on_each_pair's_order": {"agree": 8, "disagree": 0, "too_close_to_tell": 2}, "mean_difference": -0.042, "mean_absolute_difference_as_percent_of_the_mean_size": 8.9, "mean_absolute_difference_in_changes_between_members_as_percent_of_their_mean_size": 3.8}, "ωB97M-V against r²SCAN+rVV10": {"on_each_member's_sign": {"agree": 3, "disagree": 0, "too_close_to_tell": 2}, "on_each_pair's_order": {"agree": 8, "disagree": 0, "too_close_to_tell": 2}, "mean_difference": 0.016, "mean_absolute_difference_as_percent_of_the_mean_size": 4.2, "mean_absolute_difference_in_changes_between_members_as_percent_of_their_mean_size": 6.5}, "RPBE against r²SCAN+rVV10": {"on_each_member's_sign": {"agree": 4, "disagree": 0, "too_close_to_tell": 1}, "on_each_pair's_order": {"agree": 8, "disagree": 0, "too_close_to_tell": 2}, "mean_difference": -0.374, "mean_absolute_difference_as_percent_of_the_mean_size": 78.9, "mean_absolute_difference_in_changes_between_members_as_percent_of_their_mean_size": 77.3}}}]}